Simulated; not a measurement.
{"formula": "Mn2Pd5In", "space_group": "Pbam", "property": "relaxed structure and formation energy", "method": {"name": "r²SCAN", "program": "dft", "known_error": "On magnetic metals in our tests, it missed measured formation enthalpies by 0.08 eV per atom and volumes by 2% on average. Its competing phases and elements may have used any of our builds. Put on one zero, their energies agreed within 0.13 meV per atom in nine of ten, but about one magnetic run in fifty ended in another state."}, "notes": ["A learned potential took the relaxation's first steps, and DFT finished it. No distortion of lower symmetry was looked for, except any that an order of spins or orbitals brings, so the crystal may be unstable against one.", "The hull is built from a list of measured and predicted phases of these elements, in the same method. Most of those were relaxed by a learned potential and then loosely by DFT, which in a few left the potential's cell as it was.", "In our tests the cohesive energies of 22 transition metals missed by 0.4 eV per atom on average, and a compound carries its elements' errors in proportion.", "The states at the Fermi level are averaged over about 0.1 eV.", "A label such as Pd1 counts that element's sites, in the structure's order.", "The formation energy is relative to antiferromagnetic δ-Mn (lower in r²SCAN than its usual form), fcc Pd (ferromagnetic in r²SCAN, unlike the real metal; the moments lower that metal by about 10 meV per Pd atom) and tetragonal In.", "Our list of phases has no other structure of this formula, so none was compared.", "r²SCAN can give a metal moments that are too large, or that the real one lacks, and can choose the wrong order."], "structure": {"cell": {"a": 5.536, "b": 10.956, "c": 4.085}, "sites": [["Mn", "4g", 0.1977, 0.1375, 0], ["Pd", "2b", 0, 0, 0.5], ["Pd", "4g", 0.2149, 0.382, 0], ["Pd", "4h", 0.0516, 0.7474, 0.5], ["In", "2d", 0, 0.5, 0.5]], "relaxed_in": "r²SCAN", "before_relaxation": {"source": "a calculated one from the Alexandria database", "space_group": "Pbam", "cell": {"a": 5.565, "b": 11.017, "c": 4.111}, "sites": [["Mn", "4g", 0.2017, 0.1371, 0], ["Pd", "2b", 0, 0, 0.5], ["Pd", "4g", 0.2182, 0.3812, 0], ["Pd", "4h", 0.0467, 0.7479, 0.5], ["In", "2d", 0, 0.5, 0.5]]}}, "values": {"formation_energy_eV_per_atom": -0.526, "energy_above_hull_meV_per_atom": 1, "cohesive_energy_eV_per_atom": 4.2, "band_gap_eV": 0.0, "states_at_fermi_level_per_eV_per_atom": 0.22, "unenhanced_sommerfeld_coefficient_mJ_per_K2_per_mol_of_atoms": 0.52, "density_g_per_cm3": 10.14, "volume_Å3_per_atom": 15.49, "magnetic_order": "ferromagnetic", "kind_of_order_is_decided_in_this_method": true, "net_moment_μB_per_formula_unit": 9.33, "dimensions_of_bonding": 3, "is_polar": false, "nearest_neighbours_Å": {"Mn–Pd": 2.68, "Pd–In": 2.69}, "neighbours": {"Mn": "10 Pd at 2.68 to 2.87 Å and 2 In at 3.04 Å [cuboctahedron]", "Pd1": "4 Mn at 2.76 Å, 2 In at 2.77 Å and 6 Pd (2 at 2.78 and 4 at 2.89 Å) [cuboctahedron]", "Pd2": "4 Mn (2 at 2.68, 1 at 2.84 and 1 at 2.87 Å), 2 In at 2.69 Å and 6 Pd (2 at 2.83 and 4 at 2.89 Å) [cuboctahedron]", "Pd3": "1 In at 2.73 Å, 4 Mn (2 at 2.75 and 2 at 2.77 Å) and 7 Pd at 2.77 to 2.89 Å [cuboctahedron]", "In": "8 Pd (4 at 2.69, 2 at 2.73 and 2 at 2.77 Å) and 4 Mn at 3.04 Å [cuboctahedron]"}, "shortest_distances_of_other_pairs_Å": {"Mn–Mn": 3.71}, "lowest_mixture_of_other_formulas": [{"formula": "Mn7Pd9", "space_group": "I4/mmm", "share_of_atoms": 0.571, "formation_energy_eV_per_atom": -0.521, "structure_is_from": "the Materials Project"}, {"formula": "Pd3In", "space_group": "I4/mmm", "share_of_atoms": 0.214, "formation_energy_eV_per_atom": -0.503, "structure_is_from": "the Materials Project"}, {"formula": "Pd2In", "space_group": "Pnma", "share_of_atoms": 0.214, "formation_energy_eV_per_atom": -0.566, "structure_is_from": "the Materials Project"}], "energy_above_that_mixture_meV_per_atom": 1}, "notes_on_the_results": {"notes": ["The relaxed crystal is itself among the listed phases, one from Alexandria.", "Its electrons could fill whole bands, but these overlap the next by at least 1.59 eV."]}, "run_times": {"relaxation_and_ground_state": ["The learned potential PET-OMat, first guess at the structure, which DFT may not use (16 atoms): 8 s on 4 vCPUs (Intel Xeon).", "r²SCAN single point, 2 runs (16 atoms, spin-polarised): 46 s (32 k-points) and 2.0 min (360 k-points) on 4 vCPUs (Intel Xeon).", "r²SCAN single point (16 atoms, 378 k-points, spin-polarised): 21 s on 16 vCPUs (AMD EPYC).", "r²SCAN relaxation (16 atoms, 168 k-points, spin-polarised, 5 steps): 4 s on one H100 GPU.", "r²SCAN relaxation (16 atoms, 360 k-points, spin-polarised, 4 steps): 38 s on 16 vCPUs (AMD EPYC).", "r²SCAN single point, 18 runs (spin-polarised): from 10 s (16 atoms, 168 k-points, light settings) to 1.8 min (64 atoms, 40 k-points, light settings) on 16 vCPUs, summing to 9.0 min.", "r²SCAN single point with band energies (16 atoms, 360 k-points, bands at 179 k-points, spin-polarised): 39 s on 16 vCPUs (AMD EPYC).", "Together these used 3.0 vCPU-hours and 4 s of an H100."]}}